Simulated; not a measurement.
{"title": "HF breaking its H–F bond, on bare RuAl(110)", "sort": "an etchant's dissociation", "process": "chemical etching, by neutral molecules or atoms in a vacuum, with no ions, light or solvent", "equation": "the surface + HF(g) → F (on 1 Al) + H (on 1 Al and 2 Ru)", "notation": "A star marks an atom that is bound to the rest of the solid, a dot a dangling bond, and (g) one molecule or atom in the gas.", "surface": "bare RuAl(110).", "molecules": ["HF, hydrogen fluoride"], "series": [{"series": "A molecule breaks one of its bonds on a bare surface (the surface: bare RuAl(110))", "what_changes": "the etchant", "here": "HF"}, {"series": "A molecule breaks one of its bonds on a bare surface (the etchant: HF)", "what_changes": "the surface and its site", "here": "bare RuAl(110)"}], "method": {"slab": "The slab was cut from the bulk crystal, with 4 atomic layers. The lowest 2 are held at the bulk's places. For this record DFT relaxed all but the 32 held atoms of the slab's 64 (Al₃₂Ru₃₂), in a periodic cell of 11.91 by 10.31 Å at 125° (1.00 nm²) that is 22.5 Å high.", "dft": "Plane-wave PAW DFT, with a cutoff of 570 eV (around which the plane waves fade out), a 3×3 mesh of k-points centred on Γ, Gaussian smearing of 0.2 eV and a dipole correction. Each gas is one molecule in a box, at the same cutoff. Structures were converged on r²SCAN+rVV10's own forces, to 0.03 eV/Å unless a doubt says otherwise, by our optimiser, in which a learned potential only chooses the next point. Each energy is then a single point with a search for lower electronic states, magnetic ones included. The values in rev-vdW-DF2 and RPBE are such single points on r²SCAN+rVV10's structures, and not those methods' own minima or saddles. RPBE has no dispersion term, so can put a state that dispersion binds, as it does a large adsorbed molecule, far too high.", "search": "Paths were searched with the potential PET-MAD (PET-MAD-S 1.6, learned from r²SCAN without spin), with D3(BJ) added. From 4 choices of reacting atoms it relaxed 99 poses with the bonds half made, tried to climb from 16 of them to saddles, and drove the bonds from 10 other starts, and found 21 paths, repeats included. The choices were of these sorts: with F drawn to Ru and H to Ru; with F drawn to Ru and H to Al; with F drawn to Al and H to Ru; with F drawn to Al and H to Al. 6 of the lowest paths were then tried in DFT. The record gives one that runs downhill from the gas if there is one, and otherwise the lowest, preferring those without side reactions. Each saddle has a negative curvature in DFT, and was followed down on both sides. A lower path, or another reaction altogether, may exist. Any barrier between the gas and the path's start wasn't searched for in DFT. Beside those counts, a second search from 38 new starts, with another learned potential, offered DFT no further path. The lowest product was sought from poses of the whole gas, and then by 402 relaxations in another learned potential, with the fragments set down at random sites or as in like cases' products. DFT relaxed 6 of the forms that those searches gave. The times that are listed leave out those searches' runs on the potentials.", "zero_point_terms": "They are harmonic, from the vibrations of 4 atoms at and around the reacting bonds, with all the others held."}, "known_errors": ["This sort of step hasn't been checked against measurements. Where 17 saddles from the same search were set against experiments, mostly for small molecules on silicon and metals, r²SCAN+rVV10's energy from the gas was off by 0.38 eV on average (70% of their mean size), and too low in 16. In a related check of 14 measured bonds of H, O, Cl and I atoms to metals, r²SCAN+rVV10 overbound by a mean 12% (28% in the four with a halogen), where RPBE erred by 5%.", "In a random 44 steps with a whole barrier, a harder search from another seed moved that by a mean 0.04 eV (3%), and lowered no highest saddle by over 0.05 eV, but in two it found only a barrier 0.3 or 0.5 eV (5 or 48%) higher. Of eight with a partial or stray path, it lowered one by 1.05 eV (75% of those barriers' mean). Of 11 with no barrier, it gave a saddle in one. ", "Energies are electronic ones, extrapolated to no smearing, with no zero-point, thermal or entropy terms and no spin–orbit coupling. They hold for this slab and coverage, and the slab's size wasn't varied for this case."], "doubts": ["Some of these results are doubtful; see the notes after them."], "reacting_bonds": {"mechanism_searched": "One H–F bond parts. The halves were drawn towards open atoms of the surface, but are free to end anywhere, or to part further.", "site_and_mechanism": "with F drawn to Al and H to Ru", "bonds_to_break": ["F65–H66"], "pairs_that_the_search_drew_together": ["Al57–F65", "Ru49–H66"]}, "outcome": "One saddle was found on the path.", "values": [{"quantity": "barrier", "definition": "The energy of the saddle less that of the adsorbed complex. The path itself starts 0.05 eV above the latter, and no barrier between those two was calculated.", "eV": {"r²SCAN+rVV10": 0.25, "rev-vdW-DF2": 0.19, "RPBE": 0.3}, "agreement": "The slab's 2 methods with dispersion span 0.06 eV, or 24% of r²SCAN+rVV10's value.", "zero_point_term_to_add_eV": {"r²SCAN+rVV10": -0.11}}, {"quantity": "saddle's energy from the gas", "definition": "The energy of the saddle less that of the reactants apart. It's negative where the saddle lies below the gas's level.", "eV": {"r²SCAN+rVV10": -0.1, "rev-vdW-DF2": -0.06, "RPBE": 0.28}, "agreement": "The slab's 2 methods with dispersion agree on the sign, and span 0.04 eV. RPBE, without dispersion, has the opposite sign to r²SCAN+rVV10.", "zero_point_term_to_add_eV": {"r²SCAN+rVV10": -0.08}}, {"quantity": "reverse barrier", "definition": "The energy of the saddle less that of the path's end.", "eV": {"r²SCAN+rVV10": 1.72, "rev-vdW-DF2": 1.43, "RPBE": 1.29}, "agreement": "The slab's 2 methods with dispersion span 0.29 eV, or 17% of r²SCAN+rVV10's value.", "zero_point_term_to_add_eV": {"r²SCAN+rVV10": -0.06}}, {"quantity": "adsorption energy", "definition": "The energy of the adsorbed complex less that of the reactants apart. It's negative where the gas binds, before it reacts. Only places near the reacting sites were searched.", "eV": {"r²SCAN+rVV10": -0.34, "rev-vdW-DF2": -0.25, "RPBE": -0.02}, "agreement": "The slab's 2 methods with dispersion agree on the sign, and span 0.09 eV, or 26% of r²SCAN+rVV10's value.", "zero_point_term_to_add_eV": {"r²SCAN+rVV10": 0.03}}, {"quantity": "reaction energy", "definition": "The energy of the path's end less that of the reactants apart. It's negative where the step releases energy. The product is the minimum in which this path ends, and may not be the lowest.", "eV": {"r²SCAN+rVV10": -1.81, "rev-vdW-DF2": -1.5, "RPBE": -1.01}, "agreement": "The slab's 2 methods with dispersion agree on the sign, and span 0.31 eV, or 17% of r²SCAN+rVV10's value. RPBE, without dispersion, has the same sign as r²SCAN+rVV10.", "zero_point_term_to_add_eV": {"r²SCAN+rVV10": -0.02}}], "rate_constants": {"about": "log₁₀ of rates in s⁻¹ over one saddle at one site, by harmonic transition-state theory. Each takes its method's energies, and r²SCAN+rVV10's quantum vibrations of the atoms that the zero-point terms cover, with those under 50 cm⁻¹ raised to that. The spread is that of the methods with dispersion. It isn't the whole error, since tunnelling, other paths, anharmonic motion and the other atoms' entropy are left out. None is given where a barrier is too low for the theory, or from a molecule that the method binds by under 3kT. They haven't been checked against measurements, and aren't rates of growth or etching.", "tables": [{"of": "From the gas over the saddle. It's for a free site and an ideal gas at 1 Torr, and holds while adsorbed molecules mostly desorb again. None is given where they would mostly fill the site.", "rates": [{"celsius": 250, "log10_per_second": {"r²SCAN+rVV10": 4.9, "rev-vdW-DF2": 4.6, "RPBE": 1.3}, "spread_in_decades": 0.3}, {"celsius": 600, "log10_per_second": {"r²SCAN+rVV10": 4.4, "rev-vdW-DF2": 4.2, "RPBE": 2.2}, "spread_in_decades": 0.2}]}, {"of": "From the adsorbed complex over the saddle. The molecule can desorb instead, so this doesn't rank gases by how readily they react.", "rates": [{"celsius": 25, "log10_per_second": {"r²SCAN+rVV10": 9.7, "rev-vdW-DF2": 10.7, "RPBE": null}, "spread_in_decades": 1.0}, {"celsius": 250, "log10_per_second": {"r²SCAN+rVV10": 10.7, "rev-vdW-DF2": 11.3, "RPBE": null}, "spread_in_decades": 0.6}, {"celsius": 600, "log10_per_second": {"r²SCAN+rVV10": 11.3, "rev-vdW-DF2": null, "RPBE": null}}]}, {"of": "Backwards from the path's end over the saddle.", "rates": [{"celsius": 25, "log10_per_second": {"r²SCAN+rVV10": -15.1, "rev-vdW-DF2": -10.3, "RPBE": -7.9}, "spread_in_decades": 4.8}, {"celsius": 250, "log10_per_second": {"r²SCAN+rVV10": -2.8, "rev-vdW-DF2": -0.1, "RPBE": 1.3}, "spread_in_decades": 2.7}, {"celsius": 600, "log10_per_second": {"r²SCAN+rVV10": 3.8, "rev-vdW-DF2": 5.4, "RPBE": 6.2}, "spread_in_decades": 1.6}]}]}, "notes": ["A separate search over sites and conformers found no product of this equation alone that lies more than 0.05 eV below this path's.", "In rev-vdW-DF2 the atoms' moments differ much from r²SCAN+rVV10's in the surface before the step, the saddle, the path's end and the adsorbed complex.", "In RPBE the atoms' moments differ much from r²SCAN+rVV10's in the surface before the step, the saddle, the path's end and the adsorbed complex."], "states": {"about": "All of these are r²SCAN+rVV10's, unless a key names another method. An atom's number is its place in the cell, and a bonded neighbour is any atom within about 1.3 times the sum of the covalent radii, which at a saddle can be a mere contact. Energies count from the surface before the step, with any arriving gas far away. An imaginary wavenumber is from DFT's curvature along a direction that the optimiser's model gave, so its size is a lower limit. Stiff vibrations are the harmonic ones above 1300 cm⁻¹, of the atoms around the reacting bonds alone. Atoms' moments are Hirshfeld's. Where a molecule has no bound empty level, its LUMO is a state of its box. A d band's centre is taken from 10 eV below the Fermi level to 5 eV above. The dipole is the whole cell's, and is positive where its positive end is on top.", "in_order": [{"state": "the surface before the step", "is": "a minimum", "bonded_neighbours_Å": {"Ru49": "Al41 2.57, Al47 2.57, Al63 2.58, Al62 2.58, Al64 2.58, Al57 2.58, Ru36 2.97, Ru33 2.97, Ru51 2.97, Ru55 2.98", "Al57": "Ru38 2.57, Ru36 2.57, Ru54 2.58, Ru52 2.58, Ru51 2.58, Ru49 2.58, Al44 2.96, Al41 2.97, Al59 2.98, Al63 2.98"}, "bader_charges_e": {"Ru49": -1.83, "Al57": 1.72}, "moments_muB": {"cell": 0.06, "Ru49": -0.29, "Al57": 0.01}, "work_function_eV": 4.83, "d_band_centres_from_the_fermi_level_eV": {"Ru49": -1.2}, "cell's_moment_by_method_muB": {"r²SCAN+rVV10": 0.1, "rev-vdW-DF2": 0.0, "RPBE": 0.0}, "dipole_e_Å": 0.0}, {"state": "the arriving gas", "is": "a molecule of HF", "lengths_Å": {"F65–H66": 0.92}, "stiff_vibrations_per_cm": [4095], "bonded_neighbours_Å": {"F65": "H66 0.92", "H66": "F65 0.92"}, "bader_charges_e": {"F65": -0.72, "H66": 0.72}, "homo_lumo_gap_eV": {"r²SCAN+rVV10": 9.73}}, {"state": "the adsorbed complex", "is": "a minimum off the path, the lowest that was found with the gas whole, which may lie at another site", "energy_eV": -0.34, "lengths_Å": {"F65–H66": 0.95, "F65–Ru49": 2.53, "H66–Ru49": 2.4}, "stiff_vibrations_per_cm": [3462], "bonded_neighbours_Å": {"Ru49": "Al62 2.58, Al63 2.58, Al64 2.58, Al57 2.58, Al47 2.59, Al41 2.60, Ru55 2.98, Ru36 3.00, Ru33 3.00, Ru51 3.02", "F65": "H66 0.95", "H66": "F65 0.95"}, "bader_charges_e": {"Ru49": -1.72, "F65": -0.75, "H66": 0.68, "sum over the atoms from the gas": -0.07}, "moments_muB": {"cell": 0.16, "Ru49": -0.24, "F65": 0.0, "H66": 0.0}, "work_function_eV": 4.98, "dipole_e_Å": -0.08}, {"state": "the path's start", "is": "a minimum", "energy_eV": -0.29, "lengths_Å": {"F65–H66": 0.95, "Al57–F65": 3.67, "Ru49–H66": 2.49}}, {"state": "the saddle", "is": "a saddle", "energy_eV": -0.1, "lengths_Å": {"F65–H66": 1.08, "Al57–F65": 2.06, "Ru49–H66": 2.2}, "imaginary_wavenumber_per_cm": 360, "stiff_vibrations_per_cm": [1541], "bonded_neighbours_Å": {"Ru49": "Al62 2.55, Al64 2.57, Al41 2.57, Al47 2.58, Al63 2.61, Al57 2.65, Ru33 2.94, Ru55 2.97, Ru36 2.97, Ru51 2.98", "Al57": "F65 2.06, Ru54 2.56, Ru52 2.56, Ru36 2.61, Ru38 2.61, Ru51 2.65, Ru49 2.65, Al63 2.98, Al59 2.98, Al44 3.00, Al41 3.07", "F65": "H66 1.08, Al57 2.06", "H66": "F65 1.08"}, "bader_charges_e": {"Ru49": -1.78, "Al57": 1.97, "F65": -0.79, "H66": 0.43, "sum over the atoms from the gas": -0.36}, "moments_muB": {"cell": 0.24, "Ru49": -0.25, "Al57": 0.01, "F65": 0.01, "H66": 0.01}, "work_function_eV": 4.94, "dipole_e_Å": -0.06}, {"state": "the path's end", "is": "a minimum", "energy_eV": -1.81, "lengths_Å": {"F65–H66": 2.81, "Al57–F65": 1.76, "Ru49–H66": 1.81}, "bonded_neighbours_Å": {"Ru49": "H66 1.81, Al57 2.54, Al62 2.55, Al64 2.58, Al47 2.59, Al63 2.62, Al41 2.63, Ru55 2.87, Ru33 2.97, Ru36 3.04, Ru51 3.08", "Al57": "F65 1.76, H66 1.99, Ru49 2.54, Ru51 2.54, Ru36 2.55, Ru38 2.55, Ru52 2.73, Ru54 2.73, Al41 2.87, Al63 2.97, Al59 2.97, Al44 3.11", "F65": "Al57 1.76", "H66": "Ru49 1.81, Ru51 1.81, Al57 1.99"}, "bader_charges_e": {"Ru49": -1.68, "Al57": 2.21, "F65": -0.85, "H66": -0.39, "sum over the atoms from the gas": -1.24}, "moments_muB": {"cell": 0.69, "Ru49": -0.08, "Al57": 0.0, "F65": -0.02, "H66": 0.0}, "work_function_eV": 4.96, "dipole_e_Å": -0.07, "other_bonds_since_the_reactants": "Ru51–H66 and Al57–H66 formed"}]}, "structures": {"about": "Positions in Å of the reacting groups and the atoms that hold them, with the vacuum along +z. The minima and saddles are r²SCAN+rVV10's. The slab is periodic in its plane, so two bonded atoms may be printed a cell apart.", "the path's start": "Ru49 2.96 4.21 12.30; Ru51 5.97 4.21 12.30; Al57 4.47 6.30 12.28; F65 4.47 4.13 15.24; H66 4.47 4.11 14.29", "the saddle": "Ru49 2.98 4.18 12.28; Ru51 5.95 4.18 12.28; Al57 4.47 6.36 12.37; F65 4.47 5.72 14.33; H66 4.47 4.78 13.78", "the path's end": "Ru49 2.92 4.14 12.34; Ru51 6.01 4.14 12.34; Al57 4.47 6.16 12.30; F65 4.47 7.17 13.75; H66 4.47 4.41 13.25"}, "notes_on_the_results": {"doubts": ["In r²SCAN+rVV10 this slab is slightly lower with weak magnetic moments, which may be an artefact of the functional."]}, "run_times": ["search for the step's paths with the learned potential PET-MAD and D3(BJ) (66 atoms): 824 s on 16 vCPUs (AMD EPYC).", "starts for a second search with the learned potential PET-MAD and D3(BJ) (66 atoms): 176 s on 8 vCPUs (AMD EPYC).", "searches for saddles and their ends with a learned potential, and not DFT (66 atoms): 35 s on one shared H100.", "r²SCAN+rVV10 relaxation, with the learned potential PET-MAD choosing the steps, 9 runs (64 to 66 atoms): 71 to 5,472 s each on 16 vCPUs (AMD EPYC, AMD EPYC 9755, Intel Xeon 6975P-C, Intel Xeon Platinum 8259CL).", "r²SCAN+rVV10 single point, with a search for lower electronic states, 12 runs (64 to 66 atoms): 871 to 3,153 s each on 16 vCPUs (AMD EPYC, AMD EPYC 9755, Intel Xeon, Intel Xeon 6975P-C, Intel Xeon Platinum 8488C).", "r²SCAN+rVV10 relaxation of a molecule in the DFT code, with the learned potential PET-MAD choosing the steps (2 atoms): 11 s on 8 vCPUs (AMD EPYC).", "r²SCAN+rVV10 single point of a molecule in the DFT code, with a search for lower electronic states (2 atoms): 17 s on 8 vCPUs (AMD EPYC).", "r²SCAN+rVV10 search for saddles and their ends in the DFT code, with the learned potential PET-MAD choosing the steps (66 atoms): 16,492 s on 16 vCPUs (AMD EPYC 9755).", "rev-vdW-DF2 single point of a molecule in the DFT code, with a search for lower electronic states (2 atoms): 9 s on 8 vCPUs (AMD EPYC).", "RPBE single point of a molecule in the DFT code, with a search for lower electronic states (2 atoms): 6 s on 8 vCPUs (AMD EPYC).", "rev-vdW-DF2 single point, with a search for lower electronic states (64 atoms): 170 s on 16 vCPUs (AMD EPYC).", "RPBE single point, with a search for lower electronic states (64 atoms): 332 s on 16 vCPUs (Intel Xeon).", "rev-vdW-DF2 single points on 3 structures in the DFT code, with a search for lower electronic states (66 atoms): 1,475 s on 16 vCPUs (Intel Xeon).", "RPBE single points on 3 structures in the DFT code, with a search for lower electronic states (66 atoms): 1,066 s on 16 vCPUs (Intel Xeon).", "r²SCAN+rVV10 force constants by finite differences in the DFT code, 4 runs (64 to 66 atoms): 486 to 2,482 s each on 16 vCPUs (AMD EPYC, Intel Xeon).", "r²SCAN+rVV10 force constants by finite differences in the DFT code (2 atoms): 25 s on 8 vCPUs (AMD EPYC)."]}